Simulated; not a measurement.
{"formula": "HgCdI4", "space_group": "P-4m2", "property": "electric field gradients and quadrupole couplings", "method": {"name": "r²SCAN+rVV10", "program": "dft", "known_error": "These runs use's own PAW data, which differ from the ground state's."}, "notes": ["The gradients are for atoms at rest. Vzz is the tensor's principal value of largest size. A coupling is the size of eQVzz/h, for the isotope's tabulated quadrupole moment Q (Stone, IAEA, INDC(NDS)-0833, 2021). A site's number counts its element's sites in the structure's order.", "Spin–orbit coupling is left out, which can move the gradients at and beside Hg and I. In our tests it moved some heavy elements' by next to nothing, and Bi's in Bi₂Se₃ by over half.", "We haven't compared a gradient at Hg with measurement, so the known error doesn't cover it.", "The remaining notes are on the crystal's structure and ground state.", "The gap of a halide in r²SCAN+rVV10 is typically 25 to 35% too narrow, by our tests.", "With spin–orbit coupling a gap in r²SCAN+rVV10 is usually too narrow, so it needn't be nearer the real one than the gap without."], "structure": {"cell": {"a": 4.391, "c": 12.59}, "sites": [["Hg", "1a", 0, 0, 0], ["Cd", "1c", 0.5, 0.5, 0.5], ["I", "2g", 0, 0.5, 0.1405], ["I", "2g", 0, 0.5, 0.6386]], "relaxed_in": "r²SCAN+rVV10", "starting_structure": "a calculated one from the Open Quantum Materials Database"}, "values": {"sites": {"Hg": {"Vzz_1e21_V_per_m2": -3.51, "asymmetry": 0.0, "Vzz_axis": "along c", "isotope": "201Hg", "quadrupole_coupling_size_MHz": 32.9, "highest_NQR_line_MHz": 16.4}, "Cd": {"Vzz_1e21_V_per_m2": -1.19, "asymmetry": 0.0}, "I1": {"Vzz_1e21_V_per_m2": -51.2, "asymmetry": 0.42, "isotope": "127I", "quadrupole_coupling_size_MHz": 852, "highest_NQR_line_MHz": 247}, "I2": {"Vzz_1e21_V_per_m2": -39.5, "asymmetry": 0.48, "isotope": "127I", "quadrupole_coupling_size_MHz": 658, "highest_NQR_line_MHz": 189}}}, "ground_state": {"method": "r²SCAN+rVV10", "program": "dft", "energy_above_hull_meV_per_atom": 17, "magnetic_order": "none"}, "run_times": {"this_property": ["r²SCAN+rVV10 single point with electric field gradients (6 atoms, 144 k-points): 23 s on 4 vCPUs (Intel Xeon)."]}}